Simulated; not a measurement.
{"formula": "C10H14Cl2MnN2O2", "space_group": "P-1", "property": "band gap", "method": {"name": "HSE06, without phonons or spin–orbit coupling", "program": "dft", "known_error": "We have no test on such magnets, and in our tests on 44 magnetic insulators of 3d metals HSE06 missed the measured gap by 0.7 eV on average."}, "notes": ["Whether the gap is direct is judged in the zone of the magnetic cell, which is twice as large as the crystal's primitive cell and folds its bands.", "Excitations within a partly filled d shell can absorb light far below this gap.", "The remaining notes are on the crystal's structure and ground state.", "r²SCAN+rVV10 can choose the wrong magnetic order, or give one to a crystal that really has none."], "structure": {"cell": {"a": 6.147, "b": 6.544, "c": 8.542, "alpha": 108.33, "beta": 103.84, "gamma": 97.42}, "sites": [["N", "2i", 0.0299, 0.1507, 0.2786], ["H", "2i", 0.092, 0.3886, 0.7664], ["H", "2i", 0.2611, 0.4135, 0.05], ["H", "2i", 0.2922, 0.7876, 0.4493], ["H", "2i", 0.3201, 0.931, 0.7619], ["H", "2i", 0.3816, 0.2418, 0.3434], ["H", "2i", 0.4279, 0.2552, 0.0112], ["H", "2i", 0.4386, 0.4014, 0.6611], ["Mn", "1a", 0, 0, 0], ["C", "2i", 0.0754, 0.3213, 0.6298], ["C", "2i", 0.139, 0.7741, 0.4904], ["C", "2i", 0.1546, 0.8558, 0.6644], ["C", "2i", 0.2375, 0.2411, 0.3955], ["C", "2i", 0.2677, 0.3292, 0.5712], ["O", "2i", 0.2893, 0.2692, 0.0479], ["Cl", "2i", 0.2758, 0.7614, 0.0745]], "relaxed_in": "r²SCAN+rVV10", "starting_structure": "a measured one from the Crystallography Open Database"}, "values": {"band_gap_eV": 3.86, "gap_type": "direct", "least_direct_gap_eV": 3.86}, "ground_state": {"method": "r²SCAN+rVV10", "program": "dft", "energy_above_hull_meV_per_atom": 165, "band_gap_eV": 2.21, "magnetic_order": "antiferromagnetic"}, "run_times": {"this_property": ["HSE06 single point with band energies (62 atoms, 18 k-points, bands at 6 k-points, spin-polarised): 52 s on 32 vCPUs (AMD EPYC)."]}}